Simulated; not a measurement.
{"formula": "Ta4NbIn", "space_group": "C2/m", "property": "Bader charges", "method": {"name": "r²SCAN, with Bader's analysis of the density", "program": "our DFT code", "known_error": "In our tests on over 100 crystals, our DFT code's and VASP's mean charges of an element differed by 0.01 e in the median, and by about 0.3 e at most, in perchlorates, where our DFT code's match a calculation with all the electrons."}, "notes": ["A Bader charge is not an oxidation state: in a salt it's usually smaller, and in an alloy it also counts how the atoms share the space.", "Our own script averages the atoms' charges, and gives any maximum of the density on a bond between two like atoms of a non-metal or metalloid to those atoms.", "Electrons between the atoms, as in an electride, count as an atom's unless the density has a maximum there.", "The values leave out spin–orbit coupling."], "values": {"mean_charges_e": {"Ta": 0.12, "Nb": 0.2, "In": -0.69}, "mean_basin_volumes_Å3": {"Ta": 18.5, "Nb": 17.0, "In": 20.7}}, "structure": {"cell": {"a": 10.498, "b": 3.526, "c": 6.313, "beta": 107.2}, "sites": [["Ta", "4i", 0.3288, 0, 0.6774], ["Ta", "4i", 0.3344, 0, 0.158], ["Nb", "2a", 0, 0, 0], ["In", "2c", 0, 0, 0.5]], "relaxed_in": "r²SCAN", "starting_structure": "a calculated one from the Alexandria database"}, "ground_state": {"method": "r²SCAN", "program": "our DFT code", "energy_above_hull_meV_per_atom": 63, "magnetic_order": "none"}, "run_times": {"this_property": ["Our DFT code, r²SCAN single point with Bader charges (6 atoms, 784 k-points): 55 s on 4 vCPUs (Intel Xeon)."]}}